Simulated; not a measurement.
{"formula": "Cu3Al", "space_group": "Pmmn", "property": "barrier to an atom's migration", "of": {"atom": "Cu", "mechanism": "interstitial", "path": "the easiest"}, "method": {"name": "r²SCAN in a supercell, on paths from nudged elastic bands in the learned potential PET-MAD", "program": "The DFT code, with UPET 0.3.1 and ASE 3.30 for the paths", "known_error": "For self-interstitials in our tests, plain r²SCAN was within 0.06 eV of the measured barrier in four pure metals, and 0.8 eV above it in platinum."}, "notes": ["The barrier is the least energy, above the lowest form of one isolated interstitial, at which the hops that were found join into an endless path. The energy to make the interstitial, its binding to other defects, and zero-point motion are left out.", "The supercell has 64 atoms and repeats every 9.8 Å, with the crystal's lattice held. The interstitial is neutral, since the crystal is a metal.", "The potential's own values, the hops' lengths and the size corrections come from structures that the learned potential PET-MAD relaxed and DFT didn't. The potential was trained on r²SCAN.", "Each energy has its own size correction, for the strain between the defect and its periodic copies, which the potential finds in a cell of 256 atoms.", "An element's sites are numbered in the order in which the structure lists them.", "Fixed settings of the search for hops, unless a run says otherwise: BFGS relaxes the defect's forms to 0.015 eV/Å or for 150 steps, whichever comes first. A band starts with 5 to 9 images between its ends, and has springs of 1 eV/Å² and the improved tangent. FIRE moves it to 0.3 eV/Å or for 25 steps, and then, with its top image climbing and looser limits for the others, to 0.04 eV/Å or for 80 steps. A band that passes a resting place is split there. A top image that hasn't settled is then moved on its own, by BFGS. A hop is given up if its ends relax to other places, if over 0.12 eV/Å is left on its top image, or if an atom jumps over 2.2 Å between images. In a larger cell BFGS relaxes each form and saddle to 0.01 eV/Å or for 110 steps, with a saddle kept from moving along its band. Any band still running 120 minutes into the search is stopped, and so is any relaxation at 180 minutes.", "Fixed settings of DFT's correction of a hop: it takes up to 10 quasi-Newton steps, which start from the potential's force constants and move no atom over 0.2 Å. They end once the next is predicted to change the energy by under 0.02 eV, or 0.06 after the last that is allowed, and that change is added. A saddle whose first forces reach 0.15 eV/Å (rms) is also tested by a step off it, if any step is left."], "caution": "Some of these results are doubtful; see the notes after them.", "values": {"barrier_eV": 0.06, "path_crosses_the_crystal": "in the ab plane", "hops_calculated_in_DFT": [{"between": "form A and form B", "atoms_move_by_Å": [1.15, 0.89, 0.8], "saddle_above_the_lowest_form_eV": 0.04}, {"between": "form B and form B", "atoms_move_by_Å": [1.43, 1.15, 0.97], "saddle_above_the_lowest_form_eV": 0.06}, {"between": "form A and form B", "atoms_move_by_Å": [1.0, 0.97, 0.8], "saddle_above_the_lowest_form_eV": 0.07}, {"between": "form B and form B", "atoms_move_by_Å": [1.05, 0.97, 0.97], "saddle_above_the_lowest_form_eV": 0.1}, {"between": "form A and form B", "atoms_move_by_Å": [1.46, 1.34, 1.15], "saddle_above_the_lowest_form_eV": 0.11}], "energy_above_the_lowest_form_eV": {"form A": 0.0, "form B": 0.02, "form C": 0.15, "form D": 0.15}, "neighbours_of_the_atom_that_moves_farthest": {"at_the_limiting_saddle": "5 Cu at 2.14 to 2.31 Å and 2 Al at 2.29 to 2.59 Å", "nearest_other_atom_there": "Cu at 2.80 Å"}, "size_correction_in_the_barrier_eV": 0.01, "by_the_learned_potential_alone": {"barrier_eV": 0.09, "energies_along_the_limiting_hop_without_size_correction_eV": [0.04, 0.05, 0.06, 0.06, 0.06, 0.06, 0.04], "limiting_hop_bows_by_Å": 0.2}}, "structure": {"origin_choice": 2, "cell": {"a": 4.189, "b": 5.119, "c": 4.492}, "sites": [["Cu", "2a", 0.25, 0.25, 0.1661], ["Cu", "4e", 0.25, 0.0009, 0.6627], ["Al", "2b", 0.25, 0.75, 0.1632]], "relaxed_in": "r²SCAN", "starting_structure": "a calculated one from the Materials Project"}, "ground_state": {"method": "r²SCAN", "program": "dft", "energy_above_hull_meV_per_atom": 0, "magnetic_order": "none"}, "notes_on_the_results": {"notes": ["As the potential relaxes it, without DFT, the interstitial can rest in several forms. Form A is a pair of Cu atoms 2.14 Å apart, in place of one on a site of Cu1. Form B, which is 0.01 eV lower, is a pair of Cu atoms 2.11 Å apart, in place of one on a site of Cu2. Form C, which is 0.09 eV higher, is spread out, with 3 Cu atoms off their sites in place of 2, whose sites span 2.55 Å. Form D, which is 0.10 eV higher, is a pair of Cu atoms 2.12 Å apart, in place of one on a site of Cu2.", "For the other forms and 3 of the other saddles, DFT's energy is that of a structure which the potential relaxed and DFT didn't, since DFT's forces on it were already small.", "On the potential's interstitial and saddle, r²SCAN found forces of 0.06 eV/Å (rms). Relaxing them in r²SCAN moved atoms by up to 0.09 Å. That took 1 step for the interstitial and 1 step for the saddle.", "Joining hops into one network in all three directions takes 0.19 eV, by a calculation that rests partly on structures which only the potential relaxed.", "In the supercell the potential has 0.10 eV for the saddle that limits its own easiest path, and on the same structures, with no atom moved, a second potential, PET-OMat, has 0.11 eV.", "The search follows a limited number of forms and hops, and can miss a lower path. Of 40 candidate hops, 20 were followed to a saddle, and 1 of those proved to be several hops in a row."]}, "run_times": {"this_property": ["The learned potential PET-MAD, relaxations and nudged elastic bands for an interstitial's hops (65 atoms, at least 20 paths, minima and saddles relaxed again with 257 atoms): 23 min on 16 vCPUs (AMD EPYC).", "The learned potential PET-MAD, finite-difference Hessian to precondition DFT's steps, 9 runs (65 atoms): 59 to 77 s each on 4 vCPUs (AMD EPYC), summing to 10 min.", "r²SCAN single point, 12 runs (65 atoms, 72 k-points): 2.2 to 3.3 min each on 16 vCPUs (AMD EPYC), summing to 33 min.", "Together these used 15 vCPU-hours."]}}